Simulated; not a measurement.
{"formula": "Ce3Cr2N6", "space_group": "I4/mmm", "property": "electric field gradients and quadrupole couplings", "method": {"name": "r²SCAN", "program": "dft", "known_error": "In our tests on 74 crystals, none a known magnet or with a U, 83 quadrupole couplings lay typically 10% from the measured ones, but small ones can be far off, and in four salts with nearly degenerate d orbitals Fe's Mössbauer splittings were mostly 1.6 to 3 times too large."}, "notes": ["The gradients are for atoms at rest. Vzz is the tensor's principal value of largest size. A coupling is the size of eQVzz/h, for the isotope's tabulated quadrupole moment Q (Stone, IAEA, INDC(NDS)-0833, 2021). A site's number counts its element's sites in the structure's order.", "Spin–orbit coupling is left out, which can move the gradients at and beside Ce. In our tests it moved some heavy elements' by next to nothing, and Bi's in Bi₂Se₃ by over half.", "The remaining notes are on the crystal's structure and ground state.", "r²SCAN leaves the 4f electron of trivalent Ce at the Fermi level, which can make an insulator a metal. A partly filled 4f shell has several states in r²SCAN, and a calculation can end in one that is up to 0.1 eV per atom above the lowest.", "r²SCAN can give a metal moments that are too large, or that the real one lacks, and can choose the wrong order."], "caution": "Some of these results are doubtful; see the notes after them.", "values": {"sites": {"Ce1": {"Vzz_1e21_V_per_m2": null}, "Ce2": {"Vzz_1e21_V_per_m2": null}, "Cr": {"Vzz_1e21_V_per_m2": 6.37, "asymmetry": 0.06, "isotope": "53Cr", "quadrupole_coupling_size_MHz": 23.1, "highest_NQR_line_MHz": 11.6}, "N1": {"Vzz_1e21_V_per_m2": -0.62, "asymmetry": 0.58, "Vzz_axis": "along c (towards a neighbouring Cr)", "isotope": "14N", "quadrupole_coupling_size_MHz": 0.305, "highest_NQR_line_MHz": 0.273}, "N2": {"Vzz_1e21_V_per_m2": 1.64, "asymmetry": 0.08, "Vzz_axis": "along c", "isotope": "14N", "quadrupole_coupling_size_MHz": 0.813, "highest_NQR_line_MHz": 0.626}}}, "structure": {"cell": {"a": 3.822, "c": 18.863}, "sites": [["Ce", "2a", 0, 0, 0], ["Ce", "4e", 0, 0, 0.1794], ["Cr", "4e", 0, 0, 0.4006], ["N", "4e", 0, 0, 0.2994], ["N", "8g", 0, 0.5, 0.0849]], "relaxed_in": "r²SCAN", "starting_structure": "a calculated one, made by putting other elements into a structure from the Materials Project or the Crystallography Open Database and relaxing it with the learned potential PET-OMat"}, "ground_state": {"method": "r²SCAN", "program": "dft", "energy_above_hull_meV_per_atom": 0, "magnetic_order": "antiferromagnetic"}, "notes_on_the_results": {"notes": ["In 10²¹ V/m², Vzz comes out as +2.65 (asymmetry 0.57) at Ce1 and −16.1 (asymmetry 0.19) at Ce2. That isn't given as a value, since the f shell may be partly filled, and this calculation can't be relied on for which of its orbitals are filled.", "By Löwdin's projections, N1's p orbital along the axis of Vzz holds 1.32 electrons, and the two across it 1.36 each on average; N2's p orbital along the axis of Vzz holds 1.33 electrons, and the two across it 1.37 each on average. These counts move charge from anions to cations, so they compare only between sites with like neighbours, and to about 0.03 electron. In our tests an imbalance of under 0.2 electron followed the gradient poorly.", "At Cr, a coarser mesh of k-points may change the gradient by up to a quarter, or by 0.04 × 10²¹ V/m² where it is small.", "The gradients are those of the magnetic state, whose order, uneven filling of the orbitals or slight distortion can give a site a gradient or an asymmetry that the structure's symmetry forbids. Where it makes a site's atoms differ, the largest is given. Vzz runs from +1.11 to +1.64 at N2. An NQR line leaves out the hyperfine field of that order, which would split it.", "The remaining notes are on the crystal's structure and ground state.", "In its magnetic order, a distortion strains the crystal by up to 1.0% and shifts atoms by up to 0.04 Å, which is averaged out in the structure that is given."]}, "run_times": {"this_property": ["r²SCAN single point with electric field gradients, 2 runs (22 atoms, spin-polarised): 2.4 min (756 k-points) and 2.8 min (405 k-points) on 16 vCPUs.", "r²SCAN single point (22 atoms, 400 k-points, spin-polarised): 3.2 min on 16 vCPUs (Intel Xeon).", "Together these used 2.2 vCPU-hours."]}}